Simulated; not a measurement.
{"formula": "CoSb2O3Br2", "space_group": "P-1", "property": "electric field gradients and quadrupole couplings", "method": {"name": "r²SCAN+U+rVV10 (U = 2.3 eV on Co)", "program": "dft", "known_error": "In our tests on 74 crystals, none a known magnet or with a U, 83 quadrupole couplings lay typically 10% from the measured ones, but small ones can be far off, and in four salts with nearly degenerate d orbitals Fe's Mössbauer splittings were mostly 1.6 to 3 times too large."}, "notes": ["The gradients are for atoms at rest. Vzz is the tensor's principal value of largest size. A coupling is the size of eQVzz/h, for the isotope's tabulated quadrupole moment Q (Stone, IAEA, INDC(NDS)-0833, 2021). A site's number counts its element's sites in the structure's order.", "Spin–orbit coupling is left out, which can move the gradients at and beside Sb. In our tests it moved some heavy elements' by next to nothing, and Bi's in Bi₂Se₃ by over half.", "The gradients are those of the magnetic state, whose order, uneven filling of the orbitals or slight distortion can give a site a gradient or an asymmetry that the structure's symmetry forbids. Where it makes a site's atoms differ, the largest is given. An NQR line leaves out the hyperfine field of that order, which would split it.", "The remaining notes are on the crystal's structure and ground state.", "In our tests on oxides, the gap in r²SCAN with a U missed measured ones by 0.5 eV on average, and was about as often too wide as too narrow.", "r²SCAN+U+rVV10 can choose the wrong magnetic order, or give one to a crystal that really has none."], "caution": "Some of these results are doubtful; see the notes after them.", "values": {"sites": {"Co": {"Vzz_1e21_V_per_m2": -6.14, "asymmetry": 0.43, "isotope": "59Co", "quadrupole_coupling_size_MHz": 62.3, "highest_NQR_line_MHz": 13.1}, "Sb1": {"Vzz_1e21_V_per_m2": -37.5, "asymmetry": 0.18, "isotope": "121Sb", "quadrupole_coupling_size_MHz": 493, "highest_NQR_line_MHz": 147}, "Sb2": {"Vzz_1e21_V_per_m2": -33.4, "asymmetry": 0.09, "isotope": "121Sb", "quadrupole_coupling_size_MHz": 438, "highest_NQR_line_MHz": 131}, "O1": {"Vzz_1e21_V_per_m2": 5.45, "asymmetry": 0.93, "isotope": "17O", "quadrupole_coupling_size_MHz": 3.38, "highest_NQR_line_MHz": 0.903}, "O2": {"Vzz_1e21_V_per_m2": -9.74, "asymmetry": 0.58, "isotope": "17O", "quadrupole_coupling_size_MHz": 6.03, "highest_NQR_line_MHz": 1.71}, "O3": {"Vzz_1e21_V_per_m2": -8.02, "asymmetry": 0.61, "isotope": "17O", "quadrupole_coupling_size_MHz": 4.97, "highest_NQR_line_MHz": 1.4}, "Br1": {"Vzz_1e21_V_per_m2": -9.56, "asymmetry": 0.72, "Vzz_axis": "at 80° to its shortest bond (to Co)", "isotope": "79Br", "quadrupole_coupling_size_MHz": 71.3, "highest_NQR_line_MHz": 38.7}, "Br2": {"Vzz_1e21_V_per_m2": 13.3, "asymmetry": 0.34, "Vzz_axis": "towards a neighbouring Sb", "isotope": "79Br", "quadrupole_coupling_size_MHz": 99.2, "highest_NQR_line_MHz": 50.5}}}, "structure": {"cell": {"a": 5.28, "b": 8.001, "c": 7.845, "alpha": 88.71, "beta": 80.69, "gamma": 82.48}, "sites": [["Co", "2i", 0.0225, 0.288, 0.4846], ["Sb", "2i", 0.3988, 0.9735, 0.7002], ["Sb", "2i", 0.4284, 0.5273, 0.7086], ["O", "2i", 0.2653, 0.471, 0.4866], ["O", "2i", 0.2767, 0.7589, 0.6386], ["O", "2i", 0.2847, 0.0837, 0.4834], ["Br", "2i", 0.1519, 0.7809, 0.2055], ["Br", "2i", 0.2485, 0.297, 0.1309]], "relaxed_in": "r²SCAN+U+rVV10 (U = 2.3 eV on Co)", "starting_structure": "a calculated one from the Materials Project"}, "ground_state": {"method": "r²SCAN+U+rVV10", "program": "dft", "energy_above_hull_meV_per_atom": 0, "magnetic_order": "antiferromagnetic"}, "notes_on_the_results": {"notes": ["By Löwdin's projections, Br1's p orbital along the axis of Vzz holds 1.90 electrons, and the two across it 1.82 each on average; Br2's p orbital along the axis of Vzz holds 1.71 electrons, and the two across it 1.86 each on average. These counts move charge from anions to cations, so they compare only between sites with like neighbours, and to about 0.03 electron. In our tests an imbalance of under 0.2 electron followed the gradient poorly.", "Where the asymmetry is near 1, Vzz's sign and axis say little.", "The remaining notes are on the crystal's structure and ground state.", "The electrons with a U may settle in several states, and this is the lowest that a search found in this cell."]}, "run_times": {"this_property": ["r²SCAN+U+rVV10 single point with electric field gradients (32 atoms, 72 k-points, spin-polarised): 79 s on 16 vCPUs (AMD EPYC).", "r²SCAN+U+rVV10 single point (32 atoms, 72 k-points, spin-polarised): 1.9 min on 16 vCPUs (AMD EPYC).", "Together these used 51 vCPU-minutes."]}}